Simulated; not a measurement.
{"series": "Sn in place of Co at the interfaces of CoSi2 (fluorite)", "what_changes": "the other material or the faces that meet", "about": "These values are gathered from the members' own records, and the series may have further members that aren't given here. A pair of members is compared in the methods that have both. The methods disagree on it if two put it in opposite orders, each by more than any stated margin, and it's otherwise too close to tell if one is within that margin. Signs are counted likewise. A percentage is null where the mean size is within the margin. Agreement between methods doesn't show that they're right.", "quantities": [{"quantity": "segregation energy, in eV: the guest's lowest form at the interface less its lowest in the bulk, so negative where it's bound", "methods_and_checks": [{"for": ["coincidence interface of Si-terminated CoSi2(111) with two sheets of graphene"], "about": "r²SCAN+rVV10 relaxations, from a learned potential's search, with the other methods as single points on those structures, scaled to their own lattices. They're at 0 K, with one guest in a small periodic cell. A guest is kept to its named sort of site, in the bulk too, though it may prefer another. In our tests on 6 cases at interfaces, twice the area moved the lowest segregation energy by 0.04 eV on average (8% of the mean size, and at most 0.11 eV), and the change in the work of separation by 0.07 eV on average (8% of the mean size, and at most 0.18 eV). Harder searches on other potentials found a form over 0.05 eV lower, in the bulk or at the interface, in none of 20 random cases, and on the faces in 4 of 20. None of those tests had a compound wire or SiO2. The perfect crystal's energy, from which a segregation energy counts, is corrected to a cell of 324 sites, by r²SCAN's change there, in every method. Too few measurements could be compared to pass or fail our segregation energies at interfaces. Against the only one, a loosely measured enthalpy at Al's interface with Al₂O₃, r²SCAN bound the guest too weakly, by 57% of the measured size."}, {"for": ["coincidence interface of Si-terminated CoSi2(111) with β-Si3N4(0001)"], "about": "r²SCAN relaxations, from a learned potential's search, with the other methods as single points on those structures, scaled to their own lattices. They're at 0 K, with one guest in a small periodic cell. A guest is kept to its named sort of site, in the bulk too, though it may prefer another. In our tests on 6 cases at interfaces, twice the area moved the lowest segregation energy by 0.04 eV on average (8% of the mean size, and at most 0.11 eV), and the change in the work of separation by 0.07 eV on average (8% of the mean size, and at most 0.18 eV). Harder searches on other potentials found a form over 0.05 eV lower, in the bulk or at the interface, in none of 20 random cases, and on the faces in 4 of 20. None of those tests had a compound wire or SiO2. Too few measurements could be compared to pass or fail our segregation energies at interfaces. Against the only one, a loosely measured enthalpy at Al's interface with Al₂O₃, r²SCAN bound the guest too weakly, by 57% of the measured size."}], "members": [{"member": "coincidence interface of Si-terminated CoSi2(111) with two sheets of graphene", "r²SCAN+rVV10": -2.73, "rev-vdW-DF2": -2.59, "RPBE+D4": -3.1}, {"member": "coincidence interface of Si-terminated CoSi2(111) with β-Si3N4(0001)", "note": "This cell is only 7.5 Å wide, so its energies depend on the coverage. ", "r²SCAN": -1.61, "PBEsol": -1.62, "RPBE": -1.47}]}, {"quantity": "change in the ideal work of separation, in eV for each guest, when the interface is parted into two free faces, with the guest on the face of the wire", "methods_and_checks": [{"for": ["coincidence interface of Si-terminated CoSi2(111) with two sheets of graphene"], "about": "r²SCAN+rVV10 relaxations, from a learned potential's search, with the other methods as single points on those structures, scaled to their own lattices. They're at 0 K, with one guest in a small periodic cell. A guest is kept to its named sort of site, in the bulk too, though it may prefer another. In our tests on 6 cases at interfaces, twice the area moved the lowest segregation energy by 0.04 eV on average (8% of the mean size, and at most 0.11 eV), and the change in the work of separation by 0.07 eV on average (8% of the mean size, and at most 0.18 eV). Harder searches on other potentials found a form over 0.05 eV lower, in the bulk or at the interface, in none of 20 random cases, and on the faces in 4 of 20. None of those tests had a compound wire or SiO2. This sort missed its lab check, of the sign of a guest's effect on adhesion. With the guest in the lowest form that counted on either face, r²SCAN (in some cases r²SCAN+rVV10) had the right sign in 12 of 13 cases where it lowers a measured adhesion, and in 6 of 11 where it raises one (3 of 11 before we found values on oxides' faces unsound, and stopped counting them). With the guest kept on the wire's face those were 9 of 13 and 9 of 11. Most of the measurements are loose, and a bare face can be far more reactive than a real one."}, {"for": ["coincidence interface of Si-terminated CoSi2(111) with β-Si3N4(0001)"], "about": "r²SCAN relaxations, from a learned potential's search, with the other methods as single points on those structures, scaled to their own lattices. They're at 0 K, with one guest in a small periodic cell. A guest is kept to its named sort of site, in the bulk too, though it may prefer another. In our tests on 6 cases at interfaces, twice the area moved the lowest segregation energy by 0.04 eV on average (8% of the mean size, and at most 0.11 eV), and the change in the work of separation by 0.07 eV on average (8% of the mean size, and at most 0.18 eV). Harder searches on other potentials found a form over 0.05 eV lower, in the bulk or at the interface, in none of 20 random cases, and on the faces in 4 of 20. None of those tests had a compound wire or SiO2. This sort missed its lab check, of the sign of a guest's effect on adhesion. With the guest in the lowest form that counted on either face, r²SCAN (in some cases r²SCAN+rVV10) had the right sign in 12 of 13 cases where it lowers a measured adhesion, and in 6 of 11 where it raises one (3 of 11 before we found values on oxides' faces unsound, and stopped counting them). With the guest kept on the wire's face those were 9 of 13 and 9 of 11. Most of the measurements are loose, and a bare face can be far more reactive than a real one."}], "members": [{"member": "coincidence interface of Si-terminated CoSi2(111) with two sheets of graphene", "r²SCAN+rVV10": -0.32, "rev-vdW-DF2": -0.37, "RPBE+D4": -0.39}, {"member": "coincidence interface of Si-terminated CoSi2(111) with β-Si3N4(0001)", "note": "This cell is only 7.5 Å wide, so its energies depend on the coverage. So its faces are metastable, and the value of a guest that disturbs them is unsure by up to about 0.8 eV. ", "r²SCAN": -1.35, "PBEsol": -1.18, "RPBE": -1.37}]}]}